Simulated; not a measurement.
{"property": "binding energies and charge levels of a defect pair", "host": "β-Ga₂O₃", "formula": "Ga2O3", "space_group": "C2/m", "defect": "C on a site of O next to a vacancy of O", "symbol": "C_O–v_O", "method": "The defects' values and the gaps are calculated by DFT, and not measured. The main ones are the hybrid HSE06's, with PBE0's and r²SCAN's beside them where those were obtained. The program is the DFT code, a plane-wave PAW code, at 420 eV, with one mean-value k-point in each supercell. In every functional the cell is held at r²SCAN's lattice, and the host's sites and the distances between them are r²SCAN's. At each charge r²SCAN relaxed many starts in the small cell (sites, bonds made or broken, spins and random moves), and the best of those in the main cell. HSE06 then relaxed the best few at the charges that might be stable, with further starts where a carrier might settle on one atom. PBE0, whose gap is wider, relaxed HSE06's lowest states again. Charged cells have Kumagai and Oba's correction (Phys. Rev. B 89, 195205), by our own code, with the static permittivity. Band edges are the perfect crystal's in the same functional, a hybrid's from a coarse mesh plus r²SCAN's change to a fine one, and they aren't shifted to the measured gap. As a check of the size, r²SCAN's lowest structures were relaxed again in the large cell. There is no spin–orbit coupling, dispersion term or vibrational energy. Each run's spin is collinear and fixed. Open shells with no net spin were tried only on dangling bonds in a covalent crystal, or where some moments had turned over by themselves. Holes on separate anions were mostly tried only with parallel spins, so their net spin is undecided.", "known_error": "Against 60 measured levels of pairs, most of them in Si and none a deep one in an oxide, this method's HSE06 missed by 0.09 eV on average and by at most 0.42, so close levels or spins may be in the wrong order, and 14 of the 60 came out metastable or at or beyond a band's edge. Against 18 measured binding energies HSE06 missed by 0.21 eV on average and by at most 0.74, nearly always binding too strongly. Other functionals' values weren't checked against measurements. Levels in wide-gap oxides and nitrides are probably less sure, since they move with the share of exact exchange. The large cell moved about 95% of r²SCAN's levels and bindings by 0.09 eV or less, though it tends to move a layered host's further. Searching 61 defects again, with three times the random moves, found a lower state in HSE06 for 5 of them, by 0.2 to 0.5 eV, and at 7 of 183 stable charges.", "definitions": "The two parts are nearest neighbours of their kinds of site, and an interstitial lies beside its partner or on an atom beside it. A binding energy is the separate parts' energy less the pair's, so it's positive where they attract. At a fixed charge the parts share it in the cheapest way that their counted states allow, which may leave a hole (h⁺) or an electron (e⁻) to the crystal. At a given Fermi level each has its own stable charge, and electrons come and go at that level. A neutral defect is the lowest of its neutral state and its charged ones with their carriers given to the crystal, at the band's edge or self-trapped. Each charge has the lowest sites, shape and spin that were found for it, so a level may join states on unlike sites. Levels are thermodynamic. Stable charges, structures and unlabelled values are HSE06's. A level at or just beyond an edge is of a localised state, and may lie inside the real gap, above all where HSE06's is too narrow. Another functional's values are for the same charges, from its own valence band, and may lie outside its own gap. They're left out where no such state was obtained in it, or its lowest isn't counted. A state isn't counted if a carrier has over 30% of its weight spread on the far half of the atoms, so shallow, hydrogen-like levels are missing, and such a donor or acceptor shows as charged across the gap. Nor is one in which the host breaks down at an extreme charge, by joining its anions with more holes than the parts bring or by further atoms leaving their sites, though most that have a milder charge's shape do count, as do most pairs with v_O at +2. Such states weren't searched in full. A state's energy is its cell's less the perfect cell's, with its electrons exchanged at the valence band's top and no reservoir for its atoms. Its nearest atoms are in Å from its middle. An atom's moment is the spin in its share of the cell, which can be a neighbour's dangling bond's. A small v is a vacancy.", "notes_with_values_in_HSE06_unless_they_name_another_method": ["Some of these results are doubtful; see the notes after them."], "band_gap_eV": {"HSE06": 4.18, "PBE0": 4.9, "r2SCAN": 3.03}, "binding_energies": {"at_fixed_charge": [{"reaction": "C_O(+4) + v_O(+2) → C_O–v_O(+6)", "doubt": "Undecided, since in HSE06 it would move by +0.7 eV with the rearranged states that aren't counted.", "binding_eV": {"HSE06": -1.97, "PBE0": -1.96, "r2SCAN": -2.01}}, {"reaction": "C_O(+2) + v_O(+2) → C_O–v_O(+4)", "doubt": "Undecided, since in HSE06 it would move by +0.5 eV with the rearranged states that aren't counted.", "binding_eV": {"HSE06": -0.61, "PBE0": -0.61, "r2SCAN": -0.45}}, {"reaction": "C_O(0) + v_O(+2) → C_O–v_O(+2)", "binding_eV": {"HSE06": 0.56, "PBE0": 0.56, "r2SCAN": 0.58, "r2SCAN_in_the_large_cell": 0.59}}, {"reaction": "C_O(0) + v_O(0) → C_O–v_O(0)", "binding_eV": {"HSE06": 0.49, "PBE0": 0.48, "r2SCAN": 0.43, "r2SCAN_in_the_large_cell": 0.35}}, {"reaction": "C_O(-2) + v_O(0) → C_O–v_O(-2)", "binding_eV": {"HSE06": 0.68, "PBE0": 0.68, "r2SCAN": 0.67, "r2SCAN_in_the_large_cell": 0.67}}], "by_fermi_level_in_HSE06": [{"fermi_level": "the host's own trapped hole's", "reaction": "C_O(+5) + v_O(+2) + e⁻ → C_O–v_O(+6)", "doubt": "Undecided, since in HSE06 it would move by -0.8 eV with the rearranged states that aren't counted.", "binding_eV": {"HSE06": -2.25}}, {"fermi_level": "mid-gap", "reaction": "C_O(+4) + v_O(+2) + 4 e⁻ → C_O–v_O(+2)", "binding_eV": {"HSE06": -0.27}}, {"fermi_level": "the conduction band's bottom", "reaction": "C_O(-2) + v_O(0) → C_O–v_O(-2)", "binding_eV": {"HSE06": 0.68}}], "between_neutral_defects_in_HSE06": {"binding_eV": {"HSE06": 0.49}, "with_their_carriers_in_the_crystal": []}}, "stable_charges_in_HSE06": [6, 4, 2, 0, -2], "charge_transition_levels": [{"transition": "(+6/+4)", "above_valence_band_eV": {"HSE06": 1.65, "PBE0": 2.03, "r2SCAN": 0.53}, "below_conduction_band_in_HSE06_eV": 2.54}, {"transition": "(+4/+2)", "above_valence_band_eV": {"HSE06": 1.69, "PBE0": 2.07, "r2SCAN": 0.85}, "below_conduction_band_in_HSE06_eV": 2.5}, {"transition": "(+2/0)", "above_valence_band_eV": {"HSE06": 2.79, "PBE0": 3.18, "r2SCAN": 1.87, "r2SCAN_in_the_large_cell": 1.91}, "below_conduction_band_in_HSE06_eV": 1.39}, {"transition": "(0/-2)", "above_valence_band_eV": {"HSE06": 3.73, "PBE0": 4.12, "r2SCAN": 2.8, "r2SCAN_in_the_large_cell": 2.78}, "below_conduction_band_in_HSE06_eV": 0.45}], "levels_of_metastable_charges_between": [{"transition": "(+6/+5)", "above_valence_band_eV": {"HSE06": 1.84, "r2SCAN": 0.71}, "below_conduction_band_in_HSE06_eV": 2.34}, {"transition": "(+5/+4)", "above_valence_band_eV": {"HSE06": 1.45, "r2SCAN": 0.35}, "below_conduction_band_in_HSE06_eV": 2.73}, {"transition": "(+4/+3)", "above_valence_band_eV": {"HSE06": 2.23, "r2SCAN": 1.35}, "below_conduction_band_in_HSE06_eV": 1.95}, {"transition": "(+3/+2)", "above_valence_band_eV": {"HSE06": 1.14, "r2SCAN": 0.36}, "below_conduction_band_in_HSE06_eV": 3.04}, {"transition": "(+2/+1)", "above_valence_band_eV": {"HSE06": 2.97, "r2SCAN": 1.92}, "below_conduction_band_in_HSE06_eV": 1.22}, {"transition": "(+1/0)", "above_valence_band_eV": {"HSE06": 2.61, "r2SCAN": 1.82}, "below_conduction_band_in_HSE06_eV": 1.57}, {"transition": "(0/-1)", "above_valence_band_eV": {"HSE06": 3.88, "r2SCAN": 2.85}, "below_conduction_band_in_HSE06_eV": 0.3}, {"transition": "(-1/-2)", "above_valence_band_eV": {"HSE06": 3.58, "r2SCAN": 2.75}, "below_conduction_band_in_HSE06_eV": 0.6}], "parts_alone": {"C_O": {"stable_charges_in_HSE06": [5, 4, 0, -1, -2], "charge_transition_levels": [{"transition": "(+5/+4)", "above_valence_band_eV": {"HSE06": 0.52, "PBE0": 0.91, "r2SCAN": -0.32, "r2SCAN_in_the_large_cell": -0.35}, "below_conduction_band_in_HSE06_eV": 3.66}, {"transition": "(+4/0)", "above_valence_band_eV": {"HSE06": 2.3, "PBE0": 2.68, "r2SCAN": 1.34, "r2SCAN_in_the_large_cell": 1.34}, "below_conduction_band_in_HSE06_eV": 1.89}, {"transition": "(0/-1)", "above_valence_band_eV": {"HSE06": 3.69, "PBE0": 4.07, "r2SCAN": 2.6, "r2SCAN_in_the_large_cell": 2.63}, "below_conduction_band_in_HSE06_eV": 0.49}, {"transition": "(-1/-2)", "above_valence_band_eV": {"HSE06": 3.96, "PBE0": 4.36, "r2SCAN": 3.24, "r2SCAN_in_the_large_cell": 3.24}, "below_conduction_band_in_HSE06_eV": 0.22}], "levels_of_metastable_charges_between": [{"transition": "(+4/+3)", "above_valence_band_eV": {"HSE06": 2.46, "PBE0": 2.84, "r2SCAN": 1.39, "r2SCAN_in_the_large_cell": 1.42}, "below_conduction_band_in_HSE06_eV": 1.73}, {"transition": "(+3/+2)", "above_valence_band_eV": {"HSE06": 2.19, "PBE0": 2.58, "r2SCAN": 1.23, "r2SCAN_in_the_large_cell": 1.21}, "below_conduction_band_in_HSE06_eV": 1.99}, {"transition": "(+2/+1)", "above_valence_band_eV": {"HSE06": 2.64, "PBE0": 3.03, "r2SCAN": 1.64, "r2SCAN_in_the_large_cell": 1.64}, "below_conduction_band_in_HSE06_eV": 1.54}, {"transition": "(+1/0)", "above_valence_band_eV": {"HSE06": 1.9, "PBE0": 2.29, "r2SCAN": 1.11, "r2SCAN_in_the_large_cell": 1.1}, "below_conduction_band_in_HSE06_eV": 2.28}]}, "v_O": {"stable_charges_in_HSE06": [2, 0], "charge_transition_levels": [{"transition": "(+2/0)", "above_valence_band_eV": {"HSE06": 2.75, "PBE0": 3.14, "r2SCAN": 1.8, "r2SCAN_in_the_large_cell": 1.79}, "below_conduction_band_in_HSE06_eV": 1.43}], "levels_of_metastable_charges_between": [{"transition": "(+2/+1)", "above_valence_band_eV": {"HSE06": 3.31, "PBE0": 3.69, "r2SCAN": 2.27, "r2SCAN_in_the_large_cell": 2.26}, "below_conduction_band_in_HSE06_eV": 0.88}, {"transition": "(+1/0)", "above_valence_band_eV": {"HSE06": 2.2, "PBE0": 2.58, "r2SCAN": 1.32, "r2SCAN_in_the_large_cell": 1.31}, "below_conduction_band_in_HSE06_eV": 1.98}]}}, "states": [{"method": "HSE06", "charge": 6, "stable_for_fermi_levels_eV": [0.0, 1.65], "net_spin_μB": 0, "structure": "One O lies between the sites, with 1 C at 1.29 Å, 2 Ga at 2.00 to 2.12 Å and 1 O at 2.13 Å. One C lies between the sites, with 2 O at 1.26 to 1.29 Å and 1 Ga at 1.96 Å. A 4-fold site of O is empty, 2.16 Å from the O and 1.90 Å from the C. A 4-fold site of O is empty, 1.39 Å from the O and 1.84 Å from the C. A 4-fold site of O is empty, 1.39 Å from the O and 2.34 Å from the C. Those two atoms are 1.29 Å apart. Of the host's other atoms, these have drawn together: Ga–Ga from 3.62 to 2.81 Å, Ga–O from 3.30 to 2.06 Å, Ga–Ga from 3.62 to 2.78 Å, Ga–O from 3.30 to 2.04 Å and Ga–Ga from 3.62 to 2.81 Å, and 1 more pairs. Of the host's other atoms, these have drawn apart: Ga–O from 1.94 to 2.74 Å.", "energy_eV": {"HSE06": 876.5}, "of_which_Kumagai_Oba_correction_eV": 4.449, "nearest_atoms": ["O -0.05 -0.42 0.13", "C -0.35 0.34 -0.87", "O -0.57 -0.31 -1.93", "Ga -1.30 2.04 -0.73", "Ga 0.78 -0.01 1.91", "Ga -1.24 -1.94 -0.75", "Ga 0.62 3.29 1.58", "Ga 0.65 -3.24 1.59", "O -1.13 -2.99 0.78", "O 0.30 1.61 2.55", "O -1.17 3.06 0.81", "O 0.31 -1.61 2.62", "Ga 2.96 1.55 -1.79", "Ga 2.96 -1.53 -1.79", "Ga -3.39 0.05 2.52"], "next_state_found": {"method": "HSE06", "higher_by_eV": {"HSE06": 0.94}, "net_spin_μB": 0, "structure": "One C lies between the sites, with 3 O at 1.26 to 1.32 Å. A 4-fold site of O is empty, 2.50 Å from the C. A 3-fold site of O is empty, 3.17 Å from the C. The two empty sites are 4.41 Å apart. Of the host's other atoms, these have drawn together: Ga–Ga from 3.45 to 2.88 Å. Of the host's other atoms, these have drawn apart: Ga–O from 1.94 to 2.68 Å, Ga–O from 1.83 to 2.67 Å, Ga–O from 1.94 to 2.62 Å and O–Ga from 1.94 to 3.00 Å."}}, {"method": "HSE06", "charge": 5, "stable_for_fermi_levels_eV": null, "net_spin_μB": 1, "structure": "One O lies between the sites, with 1 C at 1.38 Å, 2 Ga at 1.89 to 1.99 Å and 1 O at 2.16 Å. One C lies between the sites, with 2 O at 1.36 to 1.38 Å and 1 Ga at 1.92 Å. A 4-fold site of O is empty, 2.19 Å from the O and 1.70 Å from the C. A 4-fold site of O is empty, 1.43 Å from the O and 2.02 Å from the C. A 4-fold site of O is empty, 1.34 Å from the O and 2.31 Å from the C. Those two atoms are 1.38 Å apart. Of the host's other atoms, these have drawn together: Ga–Ga from 3.62 to 2.92 Å, Ga–O from 3.30 to 2.16 Å, Ga–Ga from 3.62 to 2.78 Å, Ga–O from 3.30 to 2.04 Å and Ga–Ga from 3.62 to 2.81 Å, and 1 more pairs. Of the host's other atoms, these have drawn apart: Ga–O from 1.94 to 2.69 Å. Its largest moments, in μB, are 0.63 on C and 0.11 on O.", "energy_eV": {"HSE06": 878.343}, "of_which_Kumagai_Oba_correction_eV": 2.946}, {"method": "HSE06", "charge": 4, "stable_for_fermi_levels_eV": [1.65, 1.69], "net_spin_μB": 0, "structure": "One C lies between the sites, with 2 O at 1.27 Å and 1 Ga at 1.97 Å. A 3-fold site of O is empty, 2.73 Å from the C. A 4-fold site of O is empty, 2.10 Å from the C. The two empty sites are 3.20 Å apart. Of the host's other atoms, these have drawn together: Ga–Ga from 3.30 to 2.75 Å, Ga–Ga from 3.62 to 2.92 Å, Ga–Ga from 3.45 to 2.85 Å and Ga–Ga from 3.45 to 2.84 Å. Of the host's other atoms, these have drawn apart: Ga–O from 1.94 to 2.73 Å, Ga–O from 1.94 to 2.77 Å, Ga–O from 1.94 to 2.76 Å and Ga–O from 1.94 to 2.70 Å.", "energy_eV": {"HSE06": 879.795}, "of_which_Kumagai_Oba_correction_eV": 1.968, "nearest_atoms": ["C -1.22 0.01 -0.01", "O -1.14 1.13 -0.60", "O -1.12 -1.12 -0.61", "Ga 1.92 0.00 -0.57", "Ga -2.33 -0.01 1.62", "Ga 1.47 1.54 -2.79", "Ga 1.47 -1.60 -2.85", "Ga 0.00 1.69 3.10", "Ga 0.01 -1.71 3.10", "O -0.28 0.00 3.96", "O -3.76 0.00 0.45", "O 1.61 -0.02 -4.10"], "next_state_found": {"method": "HSE06", "higher_by_eV": {"HSE06": 0.19}, "net_spin_μB": 0, "structure": "One O lies between the sites, with 1 C at 1.38 Å, 1 Ga at 1.91 Å and 1 O at 2.33 Å. One C lies between the sites, with 2 O at 1.38 to 1.46 Å and 2 Ga at 1.96 to 2.06 Å. A 3-fold site of O is empty, 1.68 Å from the O and 2.26 Å from the C. A 4-fold site of O is empty, 2.74 Å from the O and 1.70 Å from the C. A 3-fold site of O is empty, 1.48 Å from the O and 1.93 Å from the C. Those two atoms are 1.38 Å apart. Of the host's other atoms, these have drawn apart: Ga–O from 1.94 to 2.56 Å."}}, {"method": "HSE06", "charge": 3, "stable_for_fermi_levels_eV": null, "net_spin_μB": 1, "structure": "One C lies 0.84 Å from a 3-fold site of O, with 1 O at 1.41 Å and 3 Ga at 2.00 to 2.24 Å. A 4-fold site of O is empty, 2.31 Å from the C. Of the host's other atoms, these have drawn together: Ga–O from 3.30 to 1.94 Å and Ga–Ga from 3.62 to 2.83 Å. Its largest moments, in μB, are 0.60 on C.", "energy_eV": {"HSE06": 882.026}, "of_which_Kumagai_Oba_correction_eV": 1.143}, {"method": "HSE06", "charge": 2, "stable_for_fermi_levels_eV": [1.69, 2.79], "net_spin_μB": 0, "structure": "One C lies 0.71 Å from a 3-fold site of O, with 1 O at 1.54 Å and 3 Ga at 1.95 to 2.00 Å. A 4-fold site of O is empty, 2.44 Å from the C. Of the host's other atoms, these have drawn together: Ga–O from 3.30 to 1.96 Å and Ga–Ga from 3.62 to 2.87 Å.", "energy_eV": {"HSE06": 883.168}, "of_which_Kumagai_Oba_correction_eV": 0.47, "nearest_atoms": ["C 0.85 0.71 0.51", "O 1.22 0.80 -0.98", "Ga 1.81 -0.74 1.39", "Ga -1.06 0.89 0.96", "Ga 1.77 2.26 1.40", "Ga -2.94 -0.71 -1.26", "Ga -1.03 -2.40 1.07", "O -2.81 -2.14 0.20", "O -2.84 0.71 0.19", "O -1.32 -0.76 2.02", "Ga 1.29 -0.70 -2.21"], "next_state_found": {"method": "HSE06", "higher_by_eV": {"HSE06": 0.52}, "net_spin_μB": 0, "structure": "One C lies 0.66 Å from a 3-fold site of O, with 1 O at 1.54 Å and 3 Ga at 1.92 to 2.03 Å. A 4-fold site of O is empty, 2.70 Å from the C."}}, {"method": "HSE06", "charge": 1, "stable_for_fermi_levels_eV": null, "net_spin_μB": 1, "structure": "One Ga lies between the sites, with 4 O at 1.79 to 2.04 Å. One C lies on a 3-fold site of O, with 3 Ga at 1.91 to 1.94 Å. A 4-fold site of Ga is empty, 1.02 Å from the Ga and 4.07 Å from the C. A 4-fold site of O is empty, 2.87 Å from the Ga and 2.40 Å from the C. The two empty sites are 1.87 Å apart. Those two atoms are 4.96 Å apart. Its largest moments, in μB, are 0.82 on C.", "energy_eV": {"HSE06": 886.136}, "of_which_Kumagai_Oba_correction_eV": 0.083}, {"method": "HSE06", "charge": 0, "stable_for_fermi_levels_eV": [2.79, 3.73], "net_spin_μB": 0, "structure": "One Ga lies between the sites, with 4 O at 1.80 to 2.34 Å. One C lies on a 4-fold site of O, with 4 Ga at 1.92 to 1.96 Å. A 4-fold site of Ga is empty, 1.08 Å from the Ga and 4.13 Å from the C. A 3-fold site of O is empty, 2.91 Å from the Ga and 2.40 Å from the C. The two empty sites are 1.83 Å apart. Those two atoms are 5.15 Å apart.", "energy_eV": {"HSE06": 888.748}, "of_which_Kumagai_Oba_correction_eV": 0, "nearest_atoms": ["Ga 0.43 0.02 2.23", "C -0.01 -0.01 -2.91", "O 1.07 1.50 1.44", "O 1.06 -1.49 1.47", "O -1.34 -0.01 2.62", "Ga 0.01 -1.65 -1.90", "Ga -0.01 1.64 -1.92", "Ga 1.35 -0.01 -4.29", "Ga -1.75 -0.01 -3.80", "O 0.45 1.39 4.13", "O 0.45 -1.44 4.18", "O 2.67 0.00 3.22"], "next_state_found": {"method": "HSE06", "higher_by_eV": {"HSE06": 0.12}, "net_spin_μB": 0, "structure": "One C lies on a 4-fold site of O, with 4 Ga at 1.91 to 2.00 Å. A 4-fold site of O is empty, 2.43 Å from the C. Of the host's other atoms, these have drawn together: Ga–Ga from 3.62 to 2.79 Å and O–Ga from 3.30 to 2.05 Å."}}, {"method": "HSE06", "charge": -1, "stable_for_fermi_levels_eV": null, "net_spin_μB": 1, "structure": "One C lies on a 4-fold site of O, with 4 Ga at 1.93 to 1.96 Å. A 3-fold site of O is empty, 2.41 Å from the C. Its largest moments, in μB, are 0.52 on Ga.", "energy_eV": {"HSE06": 892.629}, "of_which_Kumagai_Oba_correction_eV": 0.187}, {"method": "HSE06", "charge": -2, "stable_for_fermi_levels_eV": [3.73, 4.18], "net_spin_μB": 0, "structure": "One C lies on a 4-fold site of O, with 4 Ga at 1.88 to 1.96 Å. A 3-fold site of O is empty, 2.84 Å from the C. Of the host's other atoms, these have drawn together: Ga–Ga from 3.04 to 2.50 Å.", "energy_eV": {"HSE06": 896.211}, "of_which_Kumagai_Oba_correction_eV": 0.649, "nearest_atoms": ["C 0.89 -0.74 0.83", "Ga -1.83 1.98 -1.10", "Ga -1.82 -0.52 -1.10", "Ga -0.46 -0.77 2.13", "Ga 1.26 0.64 -0.48", "Ga 2.63 -0.79 1.69", "Ga 1.00 -2.20 -0.47", "O 1.26 2.18 -1.62", "O 1.53 -0.78 -1.81"], "next_state_found": {"method": "HSE06", "higher_by_eV": {"HSE06": 0.31}, "net_spin_μB": 0, "structure": "One C lies on a 4-fold site of O, with 4 Ga at 1.91 to 1.95 Å. A 3-fold site of O is empty, 2.45 Å from the C."}}], "search": {"charges_tried": [-4, -3, -2, -1, 0, 1, 2, 3, 4, 5, 6, 7, 8], "r2SCAN_relaxations_in_the_small_cell": 900, "r2SCAN_relaxations_in_the_main_cell": 103, "HSE06_relaxations": 38}, "host_crystal": {"lattice": "relaxed in r²SCAN", "primitive_cell_Å": ["0.0000 3.0389 0.0000", "-1.3883 0.0000 5.6397", "6.1273 -1.5195 0.0024"], "atoms_Å": ["Ga 0.7000 0.0000 1.6630", "Ga 4.0390 1.5195 3.9792", "Ga 3.9246 0.0000 1.0480", "Ga 0.8144 1.5195 4.5941", "O 1.1667 0.0000 3.4363", "O 3.5723 1.5195 2.2059", "O 2.0360 0.0000 0.3591", "O 2.7030 1.5195 5.2830", "O 5.0319 0.0000 4.2674", "O -0.2929 1.5195 1.3748"], "static_permittivity_in_r2SCAN_xx_yy_zz": [10.2, 10.4, 12.2], "supercells": {"small": {"atoms": 80, "nearest_image_Å": 9.5}, "main": {"atoms": 170, "nearest_image_Å": 12.6, "matrix": [[-2, -2, -1], [-4, 1, 0], [1, -1, -2]], "k_point": [0.23, -0.188, -0.083]}, "large": {"atoms": 340, "nearest_image_Å": 16.3}}}, "notes_on_the_results": {"notes_with_values_in_HSE06_unless_they_name_another_method": ["C_O–v_O(+6) has a charge correction of 4.4 eV, so its energy is less sure.", "C_O–v_O(+6) fits a point charge poorly, so its correction may be off by 0.4 eV, by a rough estimate.", "C_O–v_O(+4) has a state in which atoms of the host have joined or left their sites, which isn't counted, whether the host or a guest holds the further holes. It would lie under the less positive charges for a Fermi level below 1.93 eV. The state that is given lies 0.49 eV above it.", "C_O–v_O(+6) has a state in which atoms of the host have joined or left their sites, which isn't counted, whether the host or a guest holds the further holes. It would lie under the less positive charges for a Fermi level below 1.83 eV. The state that is given lies 0.66 eV above it.", "C_O–v_O(+8) has a state in which atoms of the host have joined or left their sites, which isn't counted, whether the host or a guest holds the further holes. It would lie under the less positive charges for a Fermi level below 1.08 eV.", "C_O(+5) has a charge correction of 3.4 eV, so its energy is less sure.", "C_O(+5) fits a point charge poorly, so its correction may be off by 0.2 eV, by a rough estimate.", "C_O(+2) has more of the host's atoms off their sites than at -2, so its further carriers may be held by the rearranged host as much as by the defect.", "C_O(+6) has a state in which atoms of the host have joined or left their sites, which isn't counted, whether the host or a guest holds the further holes. It would lie under the less positive charges for a Fermi level below 1.61 eV.", "In HSE06 the host traps a hole by itself, 0.24 eV from the band's edge, so a further one that a defect holds no more than 0.05 eV deeper isn't counted."]}, "run_times": ["search of many r²SCAN relaxations, four at a time, in the small cell, 18 runs (79 to 80 atoms): 851 to 2,277 s each on 16 vCPUs (AMD EPYC).", "r²SCAN relaxation, in the main cell, 104 runs: 52 to 530 s each on 8 vCPUs (AMD EPYC, Intel Xeon).", "HSE06 band edges, in the primitive cell (10 atoms): 16 s on 32 vCPUs (AMD EPYC).", "r²SCAN band edges, in the primitive cell, 2 runs (10 atoms): 4 to 44 s each on 32 vCPUs (AMD EPYC).", "HSE06 relaxation, in the main cell, 39 runs: 7 to 16 s each on one H100.", "r²SCAN relaxation, in the large cell: 58 s on 32 vCPUs (AMD EPYC).", "r²SCAN relaxation, in the large cell, 6 runs: 6 to 12 s each on one H100.", "PBE0 relaxation, in the main cell, 7 runs: 6 to 15 s each on one H100.", "PBE0 band edges, in the primitive cell (10 atoms): 13 s on 32 vCPUs (AMD EPYC)."]}